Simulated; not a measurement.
{"formula": "Fe2PdBr8", "space_group": "C2/m", "property": "Bader charges", "method": {"name": "r²SCAN+U+rVV10 (U = 2.5 eV on Fe), with Bader's analysis of the density", "program": "our DFT code", "known_error": "In our tests on over 100 crystals, our DFT code's and VASP's mean charges of an element differed by 0.01 e in the median, and by about 0.3 e at most, in perchlorates, where our DFT code's match a calculation with all the electrons."}, "notes": ["Sites are numbered by element in the order of the structure's list, and are given only where an element's atoms differ by 0.05 e or more.", "A Bader charge is not an oxidation state: in a salt it's usually smaller, and in an alloy it also counts how the atoms share the space.", "Our own script averages the atoms' charges, and gives any maximum of the density on a bond between two like atoms of a non-metal or metalloid to those atoms.", "The remaining notes are on the crystal's structure and ground state.", "In our tests on five chlorides and bromides, the gap in r²SCAN with a U was up to 1.5 eV too narrow.", "r²SCAN+U+rVV10 can choose the wrong magnetic order, or give one to a crystal that really has none."], "caution": "The crystal's structure or ground state is in some doubt; see the notes after the results.", "values": {"mean_charges_e": {"Fe": 1.4, "Pd": 0.51, "Br": -0.41}, "charges_of_unlike_sites_e": {"Br1": -0.5, "Br2": -0.46, "Br3": -0.35}, "mean_basin_volumes_Å3": {"Fe": 12.5, "Pd": 18.4, "Br": 36.6}}, "structure": {"cell": {"a": 12.545, "b": 7.699, "c": 7.008, "beta": 94.34}, "sites": [["Fe", "4i", 0.2051, 0, 0.3345], ["Pd", "2a", 0, 0, 0], ["Br", "4i", 0.1573, 0, 0.6469], ["Br", "4i", 0.3863, 0, 0.3158], ["Br", "8j", 0.1164, 0.2298, 0.1468]], "relaxed_in": "r²SCAN+U+rVV10 (U = 2.5 eV on Fe)", "starting_structure": "a calculated one from the Alexandria database"}, "ground_state": {"method": "r²SCAN+U+rVV10", "program": "our DFT code", "energy_above_hull_meV_per_atom": 67, "magnetic_order": "antiferromagnetic"}, "notes_on_the_results": {"notes": ["The remaining notes are on the crystal's structure and ground state.", "The crystal's relaxation moved far from the starting structure."]}, "run_times": {"this_property": ["Our DFT code, r²SCAN+U+rVV10 single point with Bader charges (22 atoms, 72 k-points, spin-polarised): 41 s on 16 vCPUs (AMD EPYC)."]}}